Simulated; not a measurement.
{"formula": "Pr2Fe2Si2C", "space_group": "C2/m", "property": "magnetic ordering temperature, exchange couplings and magnons", "method": {"name": "r²SCAN linear response, with a classical Monte Carlo", "program": "Our DFT code and UppASD 6.0.2"}, "notes": ["The spins are turned slightly, with all the electrons free to relax, and the energy is mapped on E = −Σ J e·e over pairs of unit vectors, so a positive J favours parallel spins.", "The response is on a k-mesh of 420 points, with 152 empty bands and a smearing of 0.1 eV.", "The model leaves out anisotropy, which can hold a collinear order against a small gain.", "The Curie–Weiss temperature is much rougher than an ordering temperature, and can have the wrong sign where couplings compete.", "A coupling's neighbours are the number of such pairs that an atom of its first site has, on average.", "The remaining notes are on the crystal's structure and ground state.", "Pr is calculated as trivalent, with its 4f electrons held in the core, so their moment and levels are left out. Its PAW file is pslibrary's, regenerated with an added f projector that was set by agreement with VASP.", "r²SCAN can give a metal moments that are too large, or that the real one lacks, and can choose the wrong order."], "caution": "Some of these results are doubtful; see the notes after them.", "values": {"neel_temperature_without_4f_moments_K": null, "mean_field_temperature_without_4f_moments_K": null, "curie_weiss_temperature_without_4f_moments_K": -909, "model_keeps_the_order": false, "magnon_bandwidth_meV": null, "mean_spins_with_what_they_induce_μB": {"Fe": 1.51}, "chief_couplings": [{"pair": "Fe–Fe", "distance_Å": 3.06, "neighbours": 1, "spins": "opposed", "J_meV": -47.1}, {"pair": "Fe–Fe", "distance_Å": 3.06, "neighbours": 1, "spins": "parallel", "J_meV": 7.5}, {"pair": "Fe–Fe", "distance_Å": 3.62, "neighbours": 1, "spins": "opposed", "J_meV": -113.1}, {"pair": "Fe–Fe", "distance_Å": 4.06, "neighbours": 2, "spins": "opposed", "J_meV": -22.9}, {"pair": "Fe–Fe", "distance_Å": 5.43, "neighbours": 2, "spins": "parallel", "J_meV": 9.7}, {"pair": "Fe–Fe", "distance_Å": 5.43, "neighbours": 1, "spins": "parallel", "J_meV": 1.8}, {"pair": "Fe–Fe", "distance_Å": 5.5, "neighbours": 2, "spins": "half opposed", "J_meV": -5.4}, {"pair": "Fe–Fe", "distance_Å": 5.91, "neighbours": 4, "spins": "half opposed", "J_meV": -6.8}, {"pair": "Fe–Fe", "distance_Å": 5.91, "neighbours": 4, "spins": "half opposed", "J_meV": -2.9}, {"pair": "Fe–Fe", "distance_Å": 6.51, "neighbours": 1, "spins": "opposed", "J_meV": -7.5}, {"pair": "Fe–Fe", "distance_Å": 6.51, "neighbours": 1, "spins": "parallel", "J_meV": 0.6}]}, "structure": {"cell": {"a": 11.096, "b": 4.061, "c": 7.111, "beta": 129.77}, "sites": [["Pr", "4i", 0.4426, 0, 0.7022], ["Fe", "4i", 0.1938, 0, 0.0906], ["Si", "4i", 0.1778, 0, 0.7433], ["C", "2a", 0, 0, 0]], "relaxed_in": "r²SCAN", "starting_structure": "a calculated one from the Open Quantum Materials Database"}, "ground_state": {"method": "r²SCAN", "program": "our DFT code", "energy_above_hull_meV_per_atom": 0, "magnetic_order_without_4f_moments": "antiferromagnetic"}, "notes_on_the_results": {"notes": ["With all its spins parallel, the crystal lies 77 meV per spin above this order in r²SCAN, which is far less than in the model. So its spins don't follow the model, and none of these values can be relied on.", "In this calculation it is a metal. The 4f spins of Pr are left out, since those electrons are held in the core. So these results are for the other spins alone. In the real crystal the 4f spins couple to those, which can change the order, its temperature and its magnons, most where the other spins' own couplings are weak.", "All of one atom's couplings add up to: Fe +240 meV. In such a sum each counts as positive where it favours this order. The model fades them out between 7 and 14 Å, and each sum is of the faded ones, though the chief couplings are given whole. Pairs that the crystal's symmetry relates have different couplings in this order, which no Heisenberg model on a rigid lattice would give. One cause may be that the order strains the cell, so that the pairs' lengths differ from those listed by up to 0.05 Å. The couplings are therefore averaged for all but the magnons, and then add up to: Fe +180 meV. In the model, parallel spins lie 208 meV per spin above this order, with the structure held.", "Cooled in UppASD, the model ends in a spiral or canted state, 0.66 meV per spin below this order. That gain is 0.7% of the cooled state's energy. In that state the Fe–Fe pairs at 3.06 Å that are opposed in this order have a mean cosine of 0.00, and the Fe–Fe pairs at 3.06 Å that are parallel in this order have a mean cosine of 0.00.", "In a classical Monte Carlo (UppASD) the cooled state orders at 230 K, against 703 K in mean field. Since that state isn't the collinear order that was calculated, neither of its temperatures is given as a value. Couplings from small turns may not hold so far from the calculated order, so they suggest only that turning some spins would lower it. In two directions or three the order has next to no stiffness against a slow twist, since its couplings are weak there, or cancel. The Monte Carlo's figure then rests on what little holds the order together, and on the shape of the sample that was simulated, so it isn't given as a value. Whether and where the real crystal orders would also depend on quantum fluctuations and on the anisotropy, which is left out.", "The remaining notes are on the crystal's structure and ground state.", "In its magnetic order, a distortion strains the crystal by up to 0.4% and shifts atoms by up to 0.03 Å, which is averaged out in the structure that is given."]}, "run_times": {"this_property": ["Our DFT code, r²SCAN single point (14 atoms, 75 k-points, spin-polarised, light settings): 8 s on 16 vCPUs (AMD EPYC).", "Our DFT code, r²SCAN single point with exchange couplings (14 atoms, 420 k-points, spin-polarised): 80 min on 16 vCPUs (AMD EPYC).", "UppASD, classical Heisenberg Monte Carlo temperature scan with the model's ground state and spin waves (4 spins and 380 couplings per cell, supercells of some thousands of spins): 20 s on 16 vCPUs (Intel Xeon).", "Together these used 22 vCPU-hours."]}}